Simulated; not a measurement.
{"formula": "MgSiF6", "space_group": "P-31c", "property": "band gap", "method": {"name": "HSE06, without phonons or spin–orbit coupling, but for the values that name the coupling", "program": "dft"}, "caution": "The crystal's structure or ground state is in some doubt; see the notes after the results.", "values": {"band_gap_eV": 10.33, "gap_type": "indirect", "valence_top_at": "M", "conduction_bottom_at": "Γ", "least_direct_gap_eV": 10.36, "least_direct_gap_at": "Γ", "band_gap_with_spin_orbit_eV": 10.33}, "structure": {"cell": {"a": 4.737, "c": 8.745}, "sites": [["Mg", "2c", "1/3", "2/3", 0.25], ["Si", "2b", 0, 0, 0], ["F", "12i", 0.0309, 0.3057, 0.112]], "relaxed_in": "r²SCAN", "starting_structure": "a calculated one from the Alexandria database"}, "ground_state": {"method": "r²SCAN", "program": "dft", "energy_above_hull_meV_per_atom": 21, "band_gap_eV": 8.89, "magnetic_order": "none"}, "notes_on_the_results": {"notes": ["Spin–orbit coupling doesn't change the gap in r²SCAN on this structure, and so is taken not to change HSE06's.", "The remaining notes are on the crystal's structure and ground state.", "The crystal lies 21 meV per atom above another structure of this formula, one built by analogy with a form of MgSnF₆, in space group R-3."], "on_the_method": {"known_error": "In our tests on 19 halides to which it gave over 6 eV, HSE06 was 2 eV narrower than the measured gap on average."}}, "run_times": {"this_property": ["HSE06 single point with band energies (16 atoms, 48 k-points, bands at 2 k-points): 16 s on 16 vCPUs (AMD EPYC).", "r²SCAN+SOC single point with band energies (16 atoms, 75 k-points, with a search for the band edges over many further k-points): 7 s on 16 vCPUs (AMD EPYC).", "Together these used 6.1 vCPU-minutes.", "Of these, the runs added for a study of the band edges with spin–orbit coupling (methods run: r²SCAN+SOC) used 1.9 vCPU-minutes.", "A calculation may also rest on runs that weren't added for it."]}}